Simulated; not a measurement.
{"formula": "Hg2(AsO4)F", "space_group": "C2/c", "property": "point defect", "of": {"defect": "interstitial F"}, "method": {"name": "HSE06 supercell at one k-point, with the atoms held where r²SCAN left them after a search in PBEsol, and corrected for its size", "program": "VASP 6.6.1, with our DFT code for the band gap and the permittivities, and pydefect 0.10.1 for the correction", "known_error": "This sort of defect wasn't checked systematically, but donors' levels deeper than 0.1 eV were 0.3 eV from measured ones on average, and anion vacancies' 0.5 eV; it binds localised holes less deeply than our study in r²SCAN, by up to 2 eV in the widest gaps."}, "notes": ["Charges from +1 to −1 were calculated, in a supercell of 96 atoms whose images lie 11.8 Å apart. There, at one mean-value k-point, away from Γ, VASP relaxed nine defect structures with PBEsol, and then, with r²SCAN, the best at each charge that the defect held. A relaxation stops, often at its first step in the second functional, once it is predicted to gain under 4 meV more in the first or 8 meV in the second, and that gain is counted. One that runs out of steps may have up to 50 meV left. The size correction (after Kumagai and Oba) uses a static permittivity of 10.7 to 15.9 by axis.", "Only its likeliest places were calculated, so a lower one may have been missed. Only the nearest neighbours are listed, so longer bonds may be left out.", "The remaining notes are on the crystal's structure and ground state.", "The gap in r²SCAN is typically 20 to 30% too narrow, by our tests."], "caution": "Some of these results are doubtful; see the notes after them.", "values": {"host_band_gap_eV": 2.21, "stable_charges": [1, -1], "further_charges_may_be_stable": true, "transition_levels": [{"charges": "+1/-1", "above_valence_band_eV": 0.37, "below_conduction_band_eV": 1.84}]}, "structure": {"cell": {"a": 14.915, "b": 6.748, "c": 11.815, "beta": 124.04}, "sites": [["Hg", "8f", 0.0527, 0.2473, 0.4868], ["Hg", "8f", 0.1518, 0.3871, 0.8414], ["As", "8f", 0.1777, 0.1076, 0.3053], ["O", "8f", 0.0852, 0.0593, 0.1381], ["O", "8f", 0.1358, 0.2995, 0.3575], ["O", "8f", 0.1878, 0.0847, 0.904], ["O", "8f", 0.2034, 0.3414, 0.6752], ["F", "8f", 0.0124, 0.4147, 0.8913]], "relaxed_in": "r²SCAN", "starting_structure": "a guess, made by putting other elements into another crystal's structure, and relaxing or resizing it with learned potentials"}, "ground_state": {"method": "r²SCAN", "program": "our DFT code", "energy_above_hull_meV_per_atom": 0, "magnetic_order": "none"}, "notes_on_the_results": {"notes": ["VASP then ran HSE06 on three of the defect's structures and on the perfect cell, with the atoms held. Those are the states that were stable in r²SCAN or might become so, and the hybrid hasn't tested any other charge. The valence-band top is the perfect cell's highest level, moved by r²SCAN's step from its k-point to the true top, and the gap of 2.2 eV is HSE06's by our DFT code. These values leave out spin–orbit coupling, which narrows the ground state's gap by 0.05 eV.", "As the Fermi level rises through the gap, the defect's charge goes from +1 to −1. (+1/−1) lies 0.37 eV above the valence-band top and 1.84 eV below the conduction-band bottom. It takes more than one electron at once, but there the charge 0 lies 0.07 eV higher, so near that a negative U isn't shown.", "Counting from the valence-band top, the study from r²SCAN's energies, in the same gap, has (0/−1) at 0.57 eV. That study's energy at a charge of 0 isn't plain r²SCAN's, whose self-interaction tends to spread a carrier. The trapped hole's energy is taken from its orbital, as calculated in the same structure without that carrier.", "At a charge of −1, it has 1 As at 1.94 Å. At a charge of +1, it has 1 O at 1.47 Å.", "At a charge of +1, HSE06 leaves a force of 1.0 eV/Å, net of any in the perfect cell, on an atom, so that state might gain up to some tenths of an eV by relaxing. With self-interaction taken out, the study in r²SCAN traps a hole 0.57 eV from the valence-band top, at a charge of 0. Methods can differ by half an eV or more on such a carrier, even on one structure.", "No starting structure put a second hole into the first one's distortion, so a state with two may lie lower than any here, which would deepen its level or add one."]}, "run_times": {"this_property": ["Our DFT code, r²SCAN single point (32 atoms, 24 k-points): 27 s on 4 vCPUs (Intel Xeon).", "Our DFT code, r²SCAN single point (32 atoms, 72 k-points): 18 s on 16 vCPUs (Intel Xeon).", "Our DFT code, HSE06 single point with band energies (32 atoms, 45 k-points, bands at 1 k-point): 8.7 min on 32 vCPUs (Intel Xeon).", "Our DFT code, r²SCAN single point with band energies (32 atoms, 45 k-points, bands at 4 k-points): 13 s on 16 vCPUs (AMD EPYC).", "Our DFT code, r²SCAN DFPT Γ-point phonons, permittivity and Born charges with their ground state (32 atoms, 60 k-points, further k-points of its own for the field's response): 14 min on 16 vCPUs (Intel Xeon).", "pydefect, finite-size charge corrections, 20 runs: 2 to 3 s each on 4 vCPUs, summing to 46 s.", "Its runs, timed or not, include those on the perfect crystal, and the semilocal search for the defect's structures."]}}